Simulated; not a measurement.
{"formula": "Cs4Ga5Al", "space_group": "C2", "property": "relaxed structure and formation energy", "method": {"name": "r²SCAN", "program": "dft", "known_error": "On alloys and other crystals with few anions or none in our tests, it missed measured formation enthalpies by 0.05 eV per atom and volumes by 1.5% on average. Its competing phases and elements may have used any of our builds. Put on one zero, their energies agreed within 0.13 meV per atom in nine of ten, but about one magnetic run in fifty ended in another state."}, "notes": ["A learned potential took the relaxation's first steps, and DFT finished it. No distortion of lower symmetry was looked for, except any that an order of spins or orbitals brings, so the crystal may be unstable against one.", "The hull is built from a list of measured and predicted phases of these elements, in the same method. Most of those were relaxed by a learned potential and then loosely by DFT, which in a few left the potential's cell as it was.", "A label such as Cs1 counts that element's sites, in the structure's order.", "The formation energy is relative to bcc Cs, α-Ga and fcc Al.", "Our list of phases has no other structure of this formula, so none was compared."], "caution": "Some of these results are doubtful; see the notes after them.", "values": {"formation_energy_eV_per_atom": -0.142, "energy_above_hull_meV_per_atom": 53, "cohesive_energy_eV_per_atom": 2.19, "band_gap_eV": 0.38, "gap_is_direct": false, "least_direct_gap_eV": 0.63, "density_g_per_cm3": 3.13, "volume_Å3_per_atom": 48.19, "magnetic_order": "none", "dimensions_of_bonding": 3, "is_polar": true, "nearest_neighbours_Å": {"Ga–Ga": 2.47, "Ga–Al": 2.48, "Cs–Ga": 3.76}, "neighbours": {"Cs1": "6 Ga at 3.78 to 4.13 Å, 1 Al at 3.81 Å and 3 Cs (1 at 4.76 and 2 at 4.80 Å)", "Cs2": "6 Ga at 3.76 to 4.27 Å, 1 Al at 3.79 Å and 3 Cs (1 at 4.76 and 2 at 4.81 Å)", "Ga1": "4 Ga (2 at 2.47 and 2 at 2.84 Å), 1 Al at 2.48 Å and 4 Cs (2 at 3.76 and 2 at 3.78 Å) [1 more Al at 3.70 Å]", "Ga2": "3 Ga (1 at 2.47, 1 at 2.69 and 1 at 2.70 Å), 1 Al at 2.51 Å and 5 Cs at 3.77 to 4.27 Å [1 more Ga at 3.33 Å]", "Ga3": "3 Ga (1 at 2.69, 1 at 2.70 and 1 at 2.84 Å), 1 Al at 2.78 Å and 5 Cs at 3.85 to 4.05 Å", "Al": "5 Ga (1 at 2.48, 2 at 2.51 and 2 at 2.78 Å) and 4 Cs (2 at 3.79 and 2 at 3.81 Å) [1 more Ga at 3.70 Å]"}, "lowest_mixture_of_other_formulas": [{"formula": "Cs8Ga11", "space_group": "R-3c", "share_of_atoms": 0.799, "formation_energy_eV_per_atom": -0.223, "structure_is_from": "the Materials Project"}, {"formula": "Cs3Ga4Al5", "space_group": "I-4m2", "share_of_atoms": 0.112, "formation_energy_eV_per_atom": -0.134, "structure_is_by_analogy": true}, {"formula": "Cs2Al3", "space_group": "I4/mmm", "share_of_atoms": 0.089, "formation_energy_eV_per_atom": -0.028, "structure_is_by_analogy": true}], "energy_above_that_mixture_meV_per_atom": 53}, "structure": {"cell": {"a": 16.777, "b": 6.177, "c": 12.327, "beta": 131.02}, "sites": [["Cs", "4c", 0.1052, 0, 0.3641], ["Cs", "4c", 0.2279, 0.4974, 0.8324], ["Ga", "2a", 0, 0.8055, 0], ["Ga", "4c", 0.0511, 0.5094, 0.9211], ["Ga", "4c", 0.1538, 0.4991, 0.2043], ["Al", "2a", 0, 0.2065, 0]], "relaxed_in": "r²SCAN", "before_relaxation": {"source": "a calculated one from the Alexandria database", "space_group": "C2", "cell": {"a": 16.722, "b": 6.239, "c": 12.411, "beta": 131.4}, "sites": [["Cs", "4c", 0.1, 0, 0.3605], ["Cs", "4c", 0.2246, 0.4971, 0.8232], ["Ga", "2a", 0, 0.8052, 0], ["Ga", "4c", 0.0562, 0.5084, 0.9249], ["Ga", "4c", 0.1565, 0.4973, 0.2116], ["Al", "2a", 0, 0.2071, 0]]}}, "notes_on_the_results": {"notes": ["With a gap as narrow as this crystal's, r²SCAN can put the wrong valley lowest, as it does in Ge.", "No moments survive from a start with parallel spins.", "The band gap is indirect, from a point near k = (0, 0.52, 0) to the zone-boundary point k = (0, 0, 0.5). The least direct gap lies at a point near k = (0.64, 0.12, −0.54). Here k is in the reciprocal axes of the conventional cell.", "In r²SCAN, a gap as narrow as this crystal's is often half the real one, or less."]}, "run_times": {"relaxation_and_ground_state": ["The learned potential PET-MAD, first guess at the structure, which DFT may not use (10 atoms): 12 s on 4 vCPUs (AMD EPYC).", "r²SCAN single point (10 atoms, 24 k-points, spin-polarised): 28 s on 4 vCPUs (Intel Xeon).", "r²SCAN relaxation, 2 runs (10 atoms): 19 s (81 k-points, 5 steps) and 26 s (45 k-points, 11 steps) on 16 vCPUs (Intel Xeon).", "r²SCAN single point with band energies, 2 runs (10 atoms, 48 k-points): 35 s (bands at 107 k-points) and 39 s (bands at 55 k-points) on 16 vCPUs (Intel Xeon).", "r²SCAN single point with band energies (10 atoms, 48 k-points, bands at 25 k-points): 41 s on 4 vCPUs (Intel Xeon).", "Together these used 37 vCPU-minutes."]}}